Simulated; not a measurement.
{"formula": "Tl3Sm2TbS6", "space_group": "C2/m", "property": "effective masses", "method": {"name": "r²SCAN+rVV10 without spin–orbit coupling or phonons, as the bare bands' conductivity masses, averaged over each edge's carriers at 300 K", "program": "Our DFT code and BoltzTraP2 26.3.1", "known_error": "We have no test with 4f electrons in the core, and in our tests against HSE06 with spin–orbit coupling, r²SCAN's mean masses were 8% off for the electrons of 12 semiconductors and 13% off for the holes of nine, which were mostly too light."}, "notes": ["A carrier's mass is the harmonic mean over directions.", "The distance to the next band is the least at one k-point, among the states within 0.1 eV of the edge.", "Real 4f levels, which are left out, can lie within the gap, and then take the place of a band edge.", "Coordinates of k are in the reciprocal axes of the conventional cell.", "The remaining notes are on the crystal's structure and ground state.", "Sm and Tb are calculated as trivalent, with their 4f electrons held in the core, so those moments and levels are left out. Their PAW files are pslibrary's, regenerated with an added f projector that was set by agreement with VASP.", "Sm's empty 4f level may really lie below the conduction band, and narrow the gap.", "The gap in r²SCAN+rVV10 is typically 20 to 30% too narrow, by our tests.", "The ground state's values with spin–orbit coupling are our DFT code's without it, plus the changes that VASP finds in r²SCAN, since our DFT code can't add it with our PAW files that hold 4f electrons in the core."], "values": {"electron_mass_mₑ": 0.88, "electron_masses_by_direction_mₑ": {"along a": 0.61, "along b": 0.62, "normal to the ab plane": 8.1}, "electron_density_of_states_mass_mₑ": 3.6, "effective_density_of_conduction_states_at_300_K_per_cm3": 1.7e+20, "conduction_bottom_at": "zone-boundary point k = (0.5, 0.5, −0.5)", "distance_to_the_next_conduction_band_eV": 0.08, "hole_mass_mₑ": 0.36, "hole_masses_by_direction_mₑ": {"normal to the ab plane": 0.21, "along b": 0.55, "along a": 0.55}, "hole_density_of_states_mass_mₑ": 0.38, "effective_density_of_valence_states_at_300_K_per_cm3": 6e+18, "valence_top_at": "zone-boundary point k = (0, 0, 0.5)", "distance_to_the_next_valence_band_eV": 1.06}, "structure": {"cell": {"a": 7.026, "b": 12.17, "c": 7.806, "beta": 107.46}, "sites": [["Tl", "2a", 0, 0, 0], ["Tl", "4g", 0, 0.3327, 0], ["Sm", "4h", 0, 0.1667, 0.5], ["Tb", "2d", 0, 0.5, 0.5], ["S", "4i", 0.2392, 0, 0.704], ["S", "8j", 0.2322, 0.3356, 0.703]], "relaxed_in": "r²SCAN+rVV10", "starting_structure": "a calculated one from the Alexandria database"}, "ground_state": {"method": "r²SCAN+rVV10", "program": "our DFT code", "energy_above_hull_meV_per_atom": 1, "magnetic_order_without_4f_moments": "none"}, "run_times": {"this_property": ["Our DFT code, r²SCAN+rVV10 single point with band energies, 6 runs (12 atoms, 30 k-points): from 9 s (bands at 55 k-points) to 21 s (bands at 320 k-points) on 16 vCPUs, summing to 83 s.", "BoltzTraP2, band interpolation and Boltzmann transport (12 atoms, 4 bands, 703 irreducible k-points): 42 s on 4 vCPUs (AMD EPYC).", "Together these used 25 vCPU-minutes."]}}